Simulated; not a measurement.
{"formula": "KB21H18", "space_group": "C2", "property": "Seebeck coefficient against doping and temperature", "of": {"carriers": "holes"}, "method": {"name": "Boltzmann equation at a constant relaxation time, on r²SCAN's bands with spin–orbit coupling", "program": "The DFT code and BoltzTraP2 26.3.1", "known_error": "In our only tests with gaps over 1 eV in r²SCAN, on three oxides and TiCoSb, whose gaps reach 2.2 eV, it fell short of all 14 measured coefficients, typically by a third. Our checks add no k-points between the lines that a note describes, so a value can occasionally be off by several times what they show, above all where many bands cross near an edge, as in a supercell."}, "notes": ["Each mass is that of one parabolic band with as many holes and the same conductivity or Seebeck coefficient.", "The values without an axis are for grains of all orientations side by side. In so low a symmetry the axes are the conductivity's principal ones, which are found anew at each doping and temperature.", "While one sign of carrier conducts, the coefficient depends on how the relaxation time changes with energy, and not on its length. The second set of values has scattering in proportion to the density of states, which in doped crystals missed measurements by more, nearly always falling short, and sometimes had the wrong sign.", "Doping only moves the Fermi level in the static crystal's bands, which is crude at 10²¹ per cm³. Phonon drag and polarons are left out, and whether the crystal can be so doped or so heated isn't calculated.", "The remaining notes are on the crystal's structure and ground state.", "The gap in r²SCAN is typically 20 to 30% too narrow, by our tests."], "caution": "Some of these results are doubtful; see the notes after them.", "structure": {"cell": {"a": 12.555, "b": 7.132, "c": 16.903, "beta": 95.56}, "sites": [["K", "2a", 0, -0.03, 0], ["K", "2b", 0, 0.2034, 0.5], ["B", "4c", 0.0197, 0.7564, 0.7096], ["B", "4c", 0.0359, 0.7834, 0.6093], ["B", "4c", 0.0477, 0.5541, 0.6532], ["B", "4c", 0.0717, 0.6978, 0.8393], ["B", "4c", 0.0984, 0.9474, 0.6796], ["B", "4c", 0.1187, 0.5752, 0.75], ["B", "4c", 0.1231, 0.465, 0.8456], ["B", "4c", 0.1332, 0.6286, 0.5805], ["B", "4c", 0.1513, 0.8218, 0.7663], ["B", "4c", 0.1606, 0.6372, 0.9205], ["B", "4c", 0.1632, 0.0997, 0.1755], ["B", "4c", 0.164, 0.8659, 0.5963], ["B", "4c", 0.1764, 0.8574, 0.8714], ["B", "4c", 0.1863, 0.494, 0.6608], ["B", "4c", 0.2087, 0.3362, 0.1821], ["B", "4c", 0.2104, 0.218, 0.0921], ["B", "4c", 0.2363, 0.4323, 0.791], ["B", "4c", 0.2382, 0.8984, 0.6876], ["B", "4c", 0.2402, 0.1916, 0.3678], ["B", "4c", 0.2425, 0.9818, 0.108], ["B", "4c", 0.2478, 0.1609, 0.2632], ["H", "4c", 0.0192, 0.4369, 0.3597], ["H", "4c", 0.018, 0.7298, 0.15], ["H", "4c", 0.0425, 0.8267, 0.4316], ["H", "4c", 0.0656, 0.7806, 0.2692], ["H", "4c", 0.067, 0.1039, 0.6845], ["H", "4c", 0.0658, 0.3371, 0.8565], ["H", "4c", 0.071, 0.0657, 0.1788], ["H", "4c", 0.1246, 0.629, 0.983], ["H", "4c", 0.1292, 0.5558, 0.5168], ["H", "4c", 0.1576, 0.005, 0.9], ["H", "4c", 0.1495, 0.2735, 0.0388], ["H", "4c", 0.1489, 0.4618, 0.1866], ["H", "4c", 0.1575, 0.1683, 0.3954], ["H", "4c", 0.1835, 0.9703, 0.5445], ["H", "4c", 0.2057, 0.8576, 0.0672], ["H", "4c", 0.1979, 0.5192, 0.3059], ["H", "4c", 0.2153, 0.3404, 0.6489], ["H", "4c", 0.2415, 0.7826, 0.2313]], "relaxed_in": "r²SCAN", "starting_structure": "a measured one from the Crystallography Open Database"}, "values": {"net_doping_per_cm3": [1e+18, 1e+19, 1e+20, 1e+21], "seebeck_coefficient_microvolt_per_K": {"300 K": [747, 549, 350, 149], "600 K": [809, 611, 413, 216], "900 K": [849, 651, 452, 255]}, "seebeck_coefficient_with_scattering_by_density_of_states_microvolt_per_K": {"300 K": [741, 543, 344, 144], "600 K": [813, 614, 416, 221], "900 K": [883, 685, 487, 294]}, "seebeck_coefficient_by_axis_microvolt_per_K": {"best conducting": {"300 K": [738, 540, 341, 139], "600 K": [801, 603, 404, 207], "900 K": [843, 644, 446, 249]}, "second": {"300 K": [759, 561, 362, 162], "600 K": [819, 620, 422, 225], "900 K": [854, 656, 458, 260]}, "third": {"300 K": [774, 576, 377, 176], "600 K": [829, 630, 432, 234], "900 K": [869, 671, 473, 275]}}, "conductivity_over_relaxation_time_1e18_per_ohm_m_s": {"300 K": [0.0015, 0.015, 0.14, 1.2], "600 K": [0.0008, 0.008, 0.079, 0.72], "900 K": [0.00057, 0.0057, 0.057, 0.53]}, "conductivity_over_relaxation_time_by_axis_1e18_per_ohm_m_s": {"best conducting": {"300 K": [0.0026, 0.026, 0.26, 2.1], "600 K": [0.0013, 0.013, 0.13, 1.2], "900 K": [0.00093, 0.0093, 0.092, 0.86]}, "second": {"300 K": [0.0016, 0.016, 0.15, 1.4], "600 K": [0.00094, 0.0094, 0.093, 0.86], "900 K": [0.0007, 0.007, 0.069, 0.66]}, "third": {"300 K": [0.00018, 0.0018, 0.018, 0.16], "600 K": [0.00012, 0.0012, 0.012, 0.11], "900 K": [9.3e-05, 0.00093, 0.0093, 0.089]}}, "fermi_level_below_the_valence_band_top_eV": {"300 K": [-0.19, -0.13, -0.07, 0.0], "600 K": [-0.42, -0.3, -0.18, -0.06], "900 K": [-0.67, -0.49, -0.31, -0.12]}, "conductivity_mass_in_electron_masses": {"300 K": [19, 19, 20, 23], "600 K": [35, 35, 36, 39], "900 K": [49, 49, 50, 53]}, "seebeck_mass_in_electron_masses": {"300 K": [7.1, 7.1, 7.0, 6.1], "600 K": [5.8, 5.8, 5.7, 5.5], "900 K": [5.2, 5.2, 5.2, 5.1]}, "highest_power_factor_over_relaxation_time_1e10_W_per_m_K2_s": {"300 K": 3.0, "600 K": 3.4, "900 K": 3.5}, "doping_at_that_power_factor_per_cm3": {"300 K": 6e+20, "600 K": 1e+21, "900 K": 1e+21}, "seebeck_coefficient_at_that_power_factor_microvolt_per_K": {"300 K": 196, "600 K": 216, "900 K": 255}, "gap_of_these_bands_eV": 4.67}, "ground_state": {"method": "r²SCAN", "program": "dft", "energy_above_hull_meV_per_atom": 0, "magnetic_order": "none"}, "notes_on_the_results": {"notes": ["The holes are so heavy that they may hop rather than move in bands, which the calculation assumes.", "The bands have a gap of 4.67 eV, against a gap of 4.67 eV without spin–orbit coupling.", "The sums count the calculated bands' states within 1.2 eV of the band edges, with BoltzTraP2's limit on the Fermi function's argument (fd._FD_XMAX) set to 60. For the second set, our script finds the mean squared velocity at each energy in bins of 0.005 meV, on up to eight randomly shifted k-meshes.", "BoltzTraP2 interpolated the bands from 874 k-points that symmetry leaves distinct, and misses further points near the edges by about 1 meV. The crystal's lattice planes lie up to 16.8 Å apart, so each k-point near a band edge was put on a line of 16 across the zone, at right angles to those planes. As a check, the sums were repeated with lines of half as many, and with a Fourier series that is smoother from one line to the next, each time with other random shifts. That changes the given tables of Seebeck coefficients and conductivities by 4% or less, with a coefficient's size taken as at least 86 μV/K and at most 500.", "The highest power factor is sought among the dopings of 10¹⁷ to 10²¹ per cm³ that give the coefficient the carriers' own sign, and leave the Fermi level within 0.5 eV of the gap. At 600 and 900 K it is still rising at one of those limits."]}, "run_times": {"this_property": ["r²SCAN+SOC single point with band energies, 2 runs (80 atoms, 15 k-points): 1.7 min (bands at 21 k-points) and 4.2 min (bands at 99 k-points) on 16 vCPUs (Intel Xeon).", "r²SCAN+SOC single point with band energies, 4 runs (80 atoms, 15 k-points, bands at 199 k-points): 6.0 to 21 min each on 16 vCPUs (Intel Xeon), summing to 46 min.", "BoltzTraP2, band interpolation and Boltzmann transport, 3 runs (80 atoms, 24 bands): from 31 s (442 irreducible k-points) to 61 s (874 irreducible k-points) on 4 vCPUs (AMD EPYC), summing to 2.5 min.", "Together these used 14 vCPU-hours."]}}